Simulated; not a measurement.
{"formula": "Al4B6O15", "space_group": "R3", "property": "point defect", "of": {"defect": "B vacancy", "site": ["B", "9b", 0.185, 0.0422, 0.3136]}, "method": {"name": "HSE06 supercell at one k-point, with the atoms held where r²SCAN left them after a search in PBEsol, and corrected for its size", "program": "VASP 6.6.1, with our DFT code for the band gap and the permittivities, and pydefect 0.10.1 for the correction", "known_error": "This sort of defect wasn't checked systematically, but donors' levels deeper than 0.1 eV were 0.3 eV from measured ones on average, and anion vacancies' 0.5 eV."}, "notes": ["VASP then ran HSE06 on six of the defect's structures and on the perfect cell, with the atoms held. Those are the states that were stable in r²SCAN or might become so, and the hybrid hasn't tested any other charge. The valence-band top is the perfect cell's highest level, moved by r²SCAN's step from its k-point to the true top, and the gap of 7.8 eV is HSE06's by our DFT code.", "Only the nearest neighbours are listed, so longer bonds may be left out.", "The remaining notes are on the crystal's structure and ground state.", "The gap in r²SCAN is typically 20 to 30% too narrow, by our tests."], "caution": "Some of these results are doubtful; see the notes after them.", "values": {"host_band_gap_eV": 7.76, "stable_charges": [2, 1, 0, -1, -2, -3], "transition_levels": [{"charges": "+2/+1", "above_valence_band_eV": 0.38, "below_conduction_band_eV": 7.38}, {"charges": "+1/0", "above_valence_band_eV": 2.13, "below_conduction_band_eV": 5.63}, {"charges": "0/-1", "above_valence_band_eV": 2.54, "below_conduction_band_eV": 5.23}, {"charges": "-1/-2", "above_valence_band_eV": 3.61, "below_conduction_band_eV": 4.15}, {"charges": "-2/-3", "above_valence_band_eV": 4.46, "below_conduction_band_eV": 3.3}]}, "structure": {"cell": {"a": 11.44, "c": 6.48}, "sites": [["Al", "3a", 0, 0, 0], ["Al", "9b", 0.0243, 0.7675, 0.0578], ["B", "9b", 0.185, 0.0422, 0.3136], ["B", "9b", 0.1968, 0.1356, 0.6579], ["O", "9b", 0.0578, 0.155, 0.1805], ["O", "9b", 0.0702, 0.6844, 0.2594], ["O", "9b", 0.1549, 0.1176, 0.8594], ["O", "9b", 0.1622, 0.0274, 0.5254], ["O", "9b", 0.1748, 0.7979, 0.8999]], "relaxed_in": "r²SCAN", "starting_structure": "a calculated one from the Materials Project"}, "ground_state": {"method": "r²SCAN", "program": "our DFT code", "energy_above_hull_meV_per_atom": 0, "magnetic_order": "none"}, "notes_on_the_results": {"notes": ["Charges from +3 to −3 were calculated, in a supercell of 100 atoms whose images lie 10.9 Å apart. There, at one mean-value k-point, away from Γ, VASP relaxed 46 defect structures with PBEsol, and then, with r²SCAN, the best at each charge that the defect held. A relaxation stops, often at its first step in the second functional, once it is predicted to gain under 4 meV more in the first or 8 meV in the second, and that gain is counted. One that runs out of steps may have up to 50 meV left. The size correction (after Kumagai and Oba) uses a static permittivity of 5.2 to 6.0 by axis. Of two sites it is on the one that is lowest at a charge of −3, by 1.79 eV in PBEsol. Its other charges were started only there, and on another site its levels may differ.", "As the Fermi level rises through the gap, the defect's charge goes from +2 to +1, then 0, then −1, then −2, then −3. (+2/+1) lies 0.38 eV above the valence-band top and 7.38 eV below the conduction-band bottom. (+1/0) lies 2.13 eV above the valence-band top and 5.63 eV below the conduction-band bottom. (0/−1) lies 2.54 eV above the valence-band top and 5.23 eV below the conduction-band bottom. (−1/−2) lies 3.61 eV above the valence-band top and 4.15 eV below the conduction-band bottom. (−2/−3) lies 4.46 eV above the valence-band top and 3.30 eV below the conduction-band bottom.", "Counting from the valence-band top, the study from r²SCAN's energies, in the same gap, has (+2/+1) at 0.42 eV; (+1/0) at 2.21 eV; (0/−1) at 2.52 eV; (−1/−2) at 3.57 eV; (−2/−3) at 4.54 eV.", "At a charge of −3, its 3 nearest O (at first 1.38 Å away) move by 0.2 to 0.5 Å outwards. At a charge of −2, with one unpaired electron and 87% of the atoms' spin on one O, its 3 nearest O (at first 1.38 Å away) move by 0.2 to 0.5 Å outwards. At a charge of −1, its 3 nearest O (at first 1.38 Å away) move by up to 0.3 Å outwards and 0.3 Å inwards, and two O have formed a bond of 1.51 Å. At a charge of 0, with one unpaired electron and 97% of the atoms' spin on two O, its 3 nearest O (at first 1.38 Å away) move by up to 0.5 Å outwards and 0.2 Å inwards, and two O have formed a bond of 1.34 Å. At a charge of +1, one O atom nearby moves 1.4 Å, into the empty site, and then has 2 O at 1.42 to 1.51 Å.", "At a charge of +2, HSE06 leaves a force of 1.4 eV/Å, net of any in the perfect cell, on an atom, so that state might gain up to some tenths of an eV by relaxing.", "At a charge of +2 at least one starting structure didn't settle, or rearranged the whole cell, and is left out. At a charge of −1 or above, the vacancy's holes can bond the anions around it in many ways. So further starting structures brought those anions together, or moved one towards the empty site. The most promising new structures, if any, were also relaxed in r²SCAN, and count where it finds them clearly lower. A still lower one isn't ruled out.", "In the study in r²SCAN, the last hole at a charge of +2 is bound hardly more deeply, if at all, than one that traps itself in the perfect crystal, which gains 0.89 eV with its self-interaction avoided. So it may belong or pass to the host, and that charge may not be stable. HSE06 often makes so wide a gap too narrow, by a few tenths of an eV or, in the widest, by over 2 eV, so levels may lie further from one edge or both than is given, and one just inside the true gap may be missed."]}, "run_times": {"this_property": ["Our DFT code, r²SCAN single point (25 atoms, 54 k-points): 15 s on 4 vCPUs (AMD EPYC).", "Our DFT code, HSE06 single point (25 atoms, 3×3×3 k-mesh): 25 s on 16 vCPUs (AMD EPYC).", "Our DFT code, r²SCAN single point with band energies (25 atoms, 80 k-points, bands at 4 k-points): 16 s on 4 vCPUs (AMD EPYC).", "Our DFT code, r²SCAN DFPT Γ-point phonons, permittivity and Born charges with their ground state (25 atoms, 54 k-points, further k-points of its own for the field's response): 46 s on 16 vCPUs (AMD EPYC).", "pydefect, finite-size charge corrections, 52 runs: 2 to 3 s each on 4 vCPUs, summing to 2.3 min.", "Its runs, timed or not, include those on the perfect crystal, and the semilocal search for the defect's structures."]}}